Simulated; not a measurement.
{"formula": "AuScSnSeS2", "space_group": "Cmcm", "property": "band gap under pressure", "method": {"name": "r²SCAN, from cells of slightly less and more volume with the shape and atoms relaxed, at 0 K", "program": "our DFT code", "known_error": "In our tests of r²SCAN on nine mostly stiff crystals without moments, the gap's dE/d ln V was on average 1.0 eV from the measured one and its dE/dP 7 meV per GPa, though a soft crystal's error per GPa can be many times that."}, "notes": ["The slopes leave out spin–orbit coupling, which can change them."], "caution": "The crystal's structure or ground state is in some doubt; see the notes after the results.", "structure": {"cell": {"a": 3.881, "b": 14.082, "c": 10.241}, "sites": [["Au", "4c", 0, 0.3474, 0.25], ["Sc", "4a", 0, 0, 0], ["Sn", "4c", 0, 0.6922, 0.25], ["Se", "4c", 0, 0.0521, 0.25], ["S", "8f", 0, 0.3757, 0.0234]], "relaxed_in": "r²SCAN", "starting_structure": "a calculated one from the Open Quantum Materials Database"}, "values": {"gap_slope_with_pressure_meV_per_GPa": -115, "gap_slope_with_log_volume_eV": 5.44, "least_direct_gap_slope_with_log_volume_eV": 1.84, "hydrostatic_bulk_modulus_GPa": 47.3}, "ground_state": {"method": "r²SCAN", "program": "our DFT code", "energy_above_hull_meV_per_atom": 82, "band_gap_eV": 0.44, "band_gap_with_spin_orbit_eV": 0.39, "magnetic_order": "none"}, "repeats": [{"of": "a calculation under pressure", "report": ["This is VASP's calculation of the response to pressure, in r²SCAN, after the crystal was relaxed again.", "Under pressure: with 2% less and more volume (steps of 0.02 in ln V), and the shape and atoms relaxed, the pressure changes by +1.00 and −0.88 GPa, which is a bulk modulus of 47.0 GPa.", "The r²SCAN gap changes by −108 meV when squeezed and by +111 meV when stretched, so dE/d ln V is 5.47 eV and dE/dP is −116.3 meV per GPa.", "The least direct gap changes by −36 meV when squeezed and by +37 meV when stretched, so its dE/d ln V is 1.84 eV and its dE/dP is −39.1 meV per GPa.", "To allow for noise, this repeat takes a kink 1.5 times as large as a first run would. It may leave a strained cell's shape less fully relaxed, and doesn't refine its search for the band edges."], "run_times": {"this_calculation": ["The learned potential PET-OMat, finite-difference Hessian to precondition DFT's relaxation, 4 runs (12 atoms): 9 to 10 s each on 4 vCPUs (AMD EPYC), summing to 38 s."]}}], "notes_on_the_results": {"notes": ["With 2% less and more volume (steps of 0.02 in ln V), and the shape and atoms relaxed, the pressure changes by +0.99 and −0.90 GPa, which is a bulk modulus of 47.3 GPa. Each 1% of volume changes a by 0.30%, b by 0.56% and c by 0.14%.", "The r²SCAN gap changes by −108 meV when squeezed and by +110 meV when stretched, so dE/d ln V is 5.44 eV and dE/dP is −115.2 meV per GPa.", "The least direct gap changes by −36 meV when squeezed and by +38 meV when stretched, so its dE/d ln V is 1.84 eV and its dE/dP is −38.9 meV per GPa.", "The remaining notes are on the crystal's structure and ground state.", "In r²SCAN, a gap as narrow as this crystal's is often half the real one, or less."]}, "run_times": {"this_property": ["Our DFT code, r²SCAN relaxation in a fixed cell, 6 runs (12 atoms, 144 k-points): from 9 s (1 step) to 27 s (3 steps) on 16 vCPUs (AMD EPYC), summing to 1.7 min.", "Our DFT code, r²SCAN single point with band energies, 3 runs (12 atoms, 96 k-points, bands at 33 k-points): 15 to 20 s each on 4 vCPUs (AMD EPYC), summing to 53 s.", "Together these used 30 vCPU-minutes."]}}